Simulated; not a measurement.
{"formula": "Cu3TaS4", "space_group": "P-43m", "property": "point defect", "of": {"defect": "N on S's site"}, "method": {"name": "r²SCAN supercell at one k-point, searched from several starting structures in PBEsol, corrected for its size, and set against HSE06's band edges", "program": "VASP 6.6.1, with our DFT code for the band edges and the permittivity, and pydefect 0.10.1 for the correction", "known_error": "Twenty-four acceptors' levels were 0.26 eV from measured ones on average, and mostly too deep; formation energies were 0.5 eV off for Schottky and Frenkel pairs, nearly all in halides, and a like calculation of neutral oxygen vacancies was 0.8 eV off."}, "notes": ["Charges from +1 to −1 were calculated, in a supercell of 48 atoms whose images lie 9.5 Å apart. There, at one mean-value k-point, away from Γ, VASP relaxed nine defect structures with PBEsol, and then, with r²SCAN, the best at each charge that the defect held. A relaxation stops, often at its first step in the second functional, once it is predicted to gain under 4 meV more in the first or 8 meV in the second, and that gain is counted. One that runs out of steps may have up to 50 meV left. The size correction (after Kumagai and Oba) uses a static permittivity of 6.1.", "N₂ is taken as no richer than at 1000 K and 1 bar, and all else is at 0 K.", "The remaining notes are on the crystal's structure and ground state.", "r²SCAN puts Cu's and Ag's filled d levels too high, so such a compound's gap is typically 0.6 to 1.1 eV too narrow, and can close."], "caution": "Some of these results are doubtful; see the notes after them.", "values": {"host_band_gap_eV": 2.92, "stable_charges": [0, -1], "further_charges_may_be_stable": true, "transition_levels": [{"charges": "0/-1", "above_valence_band_eV": null, "below_conduction_band_eV": null}], "formation_energy_with_fermi_level_at_valence_band_top_eV": {"0": null, "-1": 3.71}, "formation_energy_with_fermi_level_in_mid_gap_eV": 2.25, "growth_for_these_energies": {"favours_the_defect": "most", "chemical_potentials_from_elements_at_0_K_eV": {"N": -1.03, "S": -0.97}, "in_equilibrium_with": ["elemental Cu", "N₂ gas at 1000 K and 1 bar", "solid Cu₂Ta₃S₆ from the Materials Project"]}, "unpaired_electrons": {"0": 1, "-1": 0}}, "structure": {"cell": {"a": 5.493}, "sites": [["Cu", "3c", 0, 0.5, 0.5], ["Ta", "1b", 0.5, 0.5, 0.5], ["S", "4e", 0.2576, 0.2576, 0.2576]], "relaxed_in": "r²SCAN", "starting_structure": "a calculated one from the Materials Project"}, "ground_state": {"method": "r²SCAN", "program": "our DFT code", "energy_above_hull_meV_per_atom": 0, "magnetic_order": "none"}, "notes_on_the_results": {"notes": ["Aligned by the mean electrostatic potential, HSE06's valence-band top lies 0.64 eV below r²SCAN's, and its conduction-band bottom 0.18 eV above r²SCAN's, whose gap is 2.10 eV with the supercell's settings. These values leave out spin–orbit coupling, which narrows the ground state's gap by 0.05 eV. Unless it is said below, a deep level stays put while those edges move, so its depth changes by that edge's shift.", "It isn't clear whether one of its orbitals shifts with a band edge from r²SCAN to HSE06, which leaves its acceptor level (between 0.47 and 1.11 eV above the valence-band top) unsettled.", "At a charge of −1, it has 1 Ta at 1.88 Å and 3 Cu at 2.03 Å, where S had 1 Ta at 2.31 Å and 3 Cu at 2.36 Å, and lies 0.4 Å off the site. At a charge of 0, with one unpaired electron and 53% of the atoms' spin on three Cu, one N and one S, it has 1 Ta at 1.89 Å and 3 Cu at 2.00 to 2.03 Å, where S had 1 Ta at 2.31 Å and 3 Cu at 2.36 Å, and lies 0.5 Å off the site.", "At a charge of 0 the defect can capture an electron from the conduction-band bottom, which frees 1.82 eV. Its luminescence isn't settled, since its level (0/−1) turns on whether one of its orbitals moves with a band edge, which is in doubt, so these numbers are only for information. The atoms then move, by 1.5 amu^½ Å in mass-weighted distance, and give 0.06 eV to phonons, so the emission peaks at 1.75 eV. They relax too little within the cell for the phonons' energy to be told from noise, but by a classical estimate the band is 0.13 eV wide at half its height at 300 K. As it came, that energy is 35 meV, for a Huang–Rhys factor of 1.8, which is only for information. The two states' parabolas cross 12.6 eV up, which is the classical barrier to capture without light. Any error in HSE06's gap passes into these energies.", "These further numbers aren't settled. At a charge of 0 the search for a trapped hole found one that is bound by 0.83 eV, but only 23% of it lies on its leading atom. The distortion that traps the hole costs 0.08 eV, so that its light would peak at 2.01 eV.", "These numbers aren't settled, and are only for information. With the Fermi level at the valence-band top, the formation energy came out at 3.40 eV at a charge of +1 and 2.60 eV at 0. Counted from the valence-band top, the runs put the level (0/−1) at 1.10 eV.", "Only the nearest neighbours are listed, so longer bonds may be left out. HSE06 often makes so wide a gap too narrow, by a few tenths of an eV or, in the widest, by over 2 eV, so levels may lie further from one edge or both than is given, and one just inside the true gap may be missed. The edges' error also passes into the formation energies of charged states, and of those with a shallow or localised carrier."]}, "run_times": {"this_property": ["Our DFT code, r²SCAN single point (8 atoms, 54 k-points): 5 s on 4 vCPUs (AMD EPYC 9R45).", "Our DFT code, HSE06 single point with band energies (8 atoms, 54 k-points, bands at 4 k-points): 18 s on 16 vCPUs (AMD EPYC).", "Our DFT code, r²SCAN single point with band energies (8 atoms, 108 k-points, bands at 4 k-points): 3 s on 4 vCPUs (AMD EPYC).", "Our DFT code, r²SCAN DFPT Γ-point phonons, permittivity and Born charges with their ground state (8 atoms, 5×5×5 k-mesh, further k-points of its own for the field's response): 19 s on 16 vCPUs (AMD EPYC).", "pydefect, finite-size charge corrections, 16 runs: 2 to 3 s each on 4 vCPUs (Intel Xeon), summing to 33 s.", "Its runs, timed or not, include those on the perfect crystal, and any on an element, but not those behind its hull of competing phases."]}}